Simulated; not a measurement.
{"formula": "Al2TiO5", "space_group": "Cmc2_1", "property": "band gap", "method": {"name": "HSE06, without phonons or spin–orbit coupling, but for the values that name the coupling", "program": "dft", "known_error": "In our tests on 35 oxides of early transition metals to which it gave over 4 eV, HSE06's gap was always wider than the measured one, mostly an edge of absorption, by 1.0 eV on average."}, "notes": ["Coordinates of k are in the reciprocal axes of the conventional cell."], "structure": {"cell": {"a": 3.624, "b": 9.444, "c": 9.525}, "sites": [["Al", "4a", 0, 0.1423, 0], ["Al", "4a", 0, 0.1901, 0.3235], ["Ti", "4a", 0, 0.1263, 0.6311], ["O", "4a", 0, 0.0438, 0.449], ["O", "4a", 0, 0.0594, 0.1808], ["O", "4a", 0, 0.2464, 0.8238], ["O", "4a", 0, 0.307, 0.4955], ["O", "4a", 0, 0.3181, 0.1501]], "relaxed_in": "r²SCAN", "starting_structure": "a calculated one from the Alexandria database"}, "values": {"band_gap_eV": 5.03, "gap_type": "indirect", "valence_top_at": "Γ", "conduction_bottom_at": "zone-boundary point k = (0, 1, 0)", "least_direct_gap_eV": 5.11, "least_direct_gap_at": "zone-boundary point k = (0, 1, 0)", "band_gap_with_spin_orbit_eV": 5.03}, "ground_state": {"method": "r²SCAN", "program": "dft", "energy_above_hull_meV_per_atom": 34, "band_gap_eV": 3.73, "magnetic_order": "none"}, "notes_on_the_results": {"notes": ["Spin–orbit coupling doesn't change the gap in r²SCAN on this structure, and so is taken not to change HSE06's.", "The remaining notes are on the crystal's structure and ground state.", "Another structure of this formula, one from the Materials Project in space group Cmcm, lies 12 meV per atom below the crystal."]}, "run_times": {"this_property": ["HSE06 single point with band energies (16 atoms, 30 k-points, bands at 6 k-points): 60 s on 16 vCPUs (AMD EPYC).", "r²SCAN+SOC single point with band energies (16 atoms, 80 k-points, with a search for the band edges over many further k-points): 1.8 min on 16 vCPUs (AMD EPYC).", "Together these used 45 vCPU-minutes.", "Of these, the runs added for a study of the band edges with spin–orbit coupling (methods run: r²SCAN+SOC) used 29 vCPU-minutes.", "A calculation may also rest on runs that weren't added for it."]}}